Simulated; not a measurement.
{"title": "HF breaking the last Si–Ge back bond of (*Ge)SiI₃, on Ge(111), with one H on each top Ge atom", "sort": "cleavage of the last back bond", "process": "chemical etching, by neutral molecules or atoms in a vacuum, with no ions, light or solvent", "equation": "(*Ge)SiI₃ + HF(g) → *GeH + SiI₃F(g)", "notation": "A star marks an atom that is bound to the rest of the solid, a dot a dangling bond, and (g) one molecule or atom in the gas.", "surface": "Ge(111), with one H on each top Ge atom. In place of one H, a further Si atom with I, I and I was bound to the surface.", "molecules": ["HF, hydrogen fluoride"], "series": [{"series": "A molecule breaks one of a surface atom's bonds (the proton's relay: none; the surface: Ge(111), with one H on each top Ge atom; the site: 1; the bond: to *Ge (a back bond); the atom's end groups: I₃; the atom's bonds to the solid: 1; the added atom: Si)", "what_changes": "the etchant", "here": "HF"}, {"series": "A molecule breaks one of a surface atom's bonds (the etchant: HF; the surface: Ge(111), with one H on each top Ge atom; the site: 1; the bond: to *Ge (a back bond); the atom's end groups: I₃; the atom's bonds to the solid: 1; the added atom: Si)", "what_changes": "the proton's relay", "here": "none"}, {"series": "A molecule breaks one of a surface atom's bonds (the etchant: HF; the proton's relay: none; the surface: Ge(111), with one H on each top Ge atom; the site: 1; the bond: to *Ge (a back bond); the atom's bonds to the solid: 1; the added atom: Si)", "what_changes": "the atom's end groups", "here": "I₃"}], "method": {"slab": "The slab was cut from the bulk crystal, with 3 bilayers and an H-capped back. The lowest bilayer and its H are held. For this record DFT relaxed all but the 27 held atoms of the slab's 75 (Ge₅₄SiH₁₇I₃), in a periodic cell of 12.00 by 12.00 Å at 120° (1.25 nm²) that is 27.5 Å high. The cell's sides and the held atoms' places were set beforehand, with our DFT code, another plane-wave PAW code.", "dft": "Plane-wave PAW DFT in VASP 6.6.1, with a cutoff of 500 eV, a 2×2 mesh of k-points shifted from Γ by 0.5 and 0.5 of a step, Gaussian smearing of 0.01 eV and a dipole correction. Each gas is one molecule in a box, at the same cutoff. The PAW datasets are VASP's F_GW_new, Ge_GW, Ge_d, H_GW, I and Si, whose projectors are applied in real space on slabs. Of an element's two, the one with the d shell as valence is for its atoms in the bonds that the search named, those that leave, those bound to N, O or F before the step, and a gas's. Structures were converged on r²SCAN+rVV10's own forces, to 0.03 eV/Å unless a doubt says otherwise, by our optimiser, in which a learned potential only chooses the next point. Each energy is then a single point from a fresh start, with its total moment held at a whole number. Where a closed shell on a slab had orbitals that polarise easily, or a narrow gap, a start with opposed moments was tried too, and a triplet if that won, if the gap was narrow or, in r²SCAN+rVV10, if one atom had filled and empty levels close together. A molecule with a small gap was tried at other total moments. Other methods began from r²SCAN+rVV10's moments, and on a slab kept an open shell's total. The lowest state is given, and that search can miss a lower one. The values in HSE06-D3(BJ), rev-vdW-DF2 and RPBE are such single points on r²SCAN+rVV10's structures, and not those methods' own minima or saddles. RPBE has no dispersion term, so can put a state that dispersion binds, as it does a large adsorbed molecule, far too high. The values on a finer k-mesh are single points on the same structures. Short launches in RPBE start each run, seed its spins, and print the charges of r²SCAN+rVV10's orbitals, which they then hold still. Their energies and forces, of which VASP can warn, aren't used. HSE06's exact exchange is on VASP's coarser grid (PRECFOCK = Fast), which by an estimate puts about 1% of such cases off by 0.02 to 0.05 eV, or over 10% of a small value.", "search": "Paths were searched with the potential PET-MAD (PET-MAD-S 1.6, learned from r²SCAN without spin), with D3(BJ) added. From 1 choice of reacting atoms it relaxed 100 poses with the bonds half made, tried to climb from 6 of them to saddles, and drove the bonds from 10 other starts, and found 8 paths, repeats included. 3 of the lowest paths were then tried in DFT. The record gives one that runs downhill from the gas if there is one, and otherwise the lowest, preferring those without side reactions. Each saddle has a negative curvature in DFT, and was followed down on both sides. A lower path, or another reaction altogether, may exist. Any barrier between the gas and the path's start wasn't searched for in DFT. Beside those counts, a second search from 25 new starts, with another learned potential, offered DFT two further paths. The path that is given came from it. The lowest product was also sought by a second search, from new starts.", "clusters": "A value “on a cluster” is the slab's in HSE06-D3(BJ), plus the named method's less HSE06-D3(BJ)'s on H10FGe4I3Si, which is cut from each structure around the reacting atoms, with H on its 9 cut bonds. A gas is its own cluster. Those runs are PySCF's, all-electron and scalar-relativistic (X2C), with density fitting and no counterpoise correction. The functionals are in x2c-TZVPPall with added diffuse functions, and the VV10 and rVV10 terms are evaluated on densities that were converged without them. Whatever the cluster leaves out, such as most of a molecule's binding by dispersion, stays the hybrid's. As a test of the cut, the change from r²SCAN+rVV10 to HSE06-D3(BJ) in the barrier differs by 0.03 eV between cluster and slab, or 1% of that value. In six steps of deposition, ωB97M-V's values on a cluster lay a mean 0.07 eV (6%) from its values on the whole slab in our DFT code, mostly binding more, and 0.19 eV (25%) for one adsorption.", "zero_point_terms": "They are harmonic, from the vibrations of 10 atoms at and around the reacting bonds, with all the others held. DFT's are from central differences of 0.03 Å, which soften the turning of an X–H, so that a free H₂'s or HF's reads up to about 200i cm⁻¹. "}, "known_errors": ["Where 17 saddles from the same search were set against experiments, mostly for small molecules on silicon and metals, r²SCAN+rVV10's energy from the gas was off by 0.38 eV on average (70% of their mean size), and too low in 16. Against seven measured activation energies of eliminations from silanes, halodisilanes and germanes in the gas, r²SCAN+rVV10 with zero-point terms was off by 0.18 eV on average (8%), and missed our mark on the changes between like reactions (0.28 eV off, or about 100% of their mean size). On those molecules ωB97M-V (7%) and CCSD(T) (5%) met our marks. The highest step of one atom's removal didn't predict the measured activation energies of eight whole etches of Si and SiO₂, and missed our mark. Three of those, all by halogens or their atoms, had a stage for which no path to a stable product was found, and the other five were off by 0.8 eV on average (about 80%). These checks, and any counts of repeated searches, are from calculations in our DFT code, another code. The quickest 26 of 28 steps that were searched afresh in both codes had the same sort of outcome, though in one a search found only a part of the path. Their r²SCAN+rVV10 barriers and other energies differed by a mean 0.018 eV (under 2%), and by at most 0.05 eV but for two reaction energies (0.13 and 0.28 eV), whose searches probably found different products. The other 2 weren't compared.", "In a random 44 steps with a whole barrier, a harder search from another seed moved that by a mean 0.04 eV (3%), and lowered no highest saddle by over 0.05 eV, but in two it found only a barrier 0.3 or 0.5 eV (5 or 48%) higher. Of eight with a partial or stray path, it lowered one by 1.05 eV (75% of those barriers' mean). Of 11 with no barrier, it gave a saddle in one. ", "Energies are electronic ones, extrapolated to no smearing, with no zero-point, thermal or entropy terms and no spin–orbit coupling. They hold for this slab and coverage, and the slab's size wasn't varied for this case."], "doubts": ["Some of these results are doubtful; see the notes after them."], "reacting_bonds": {"mechanism_searched": "The reacting Si atom gains F, and the Ge atom from which it parts gains H.", "site_and_mechanism": "directly", "bonds_to_form": ["Si72–F76", "Ge46–H77"], "bonds_to_break": ["F76–H77", "Si72–Ge46"]}, "outcome": "One saddle was found on the path.", "values": [{"quantity": "barrier", "definition": "The energy of the saddle less that of the path's start.", "eV": {"r²SCAN+rVV10": 1.89, "HSE06-D3(BJ)": 2.15, "rev-vdW-DF2": 1.8, "RPBE": 1.87, "ωB97M-V on a cluster": 2.19, "r²SCAN+rVV10 on a finer k-mesh": 1.9}, "agreement": "The slab's 3 methods with dispersion span 0.35 eV, or 19% of r²SCAN+rVV10's value.", "zero_point_term_to_add_eV": {"r²SCAN+rVV10": -0.14}}, {"quantity": "saddle's energy from the gas", "definition": "The energy of the saddle less that of the reactants apart. It's negative where the saddle lies below the gas's level.", "eV": {"r²SCAN+rVV10": 1.64, "HSE06-D3(BJ)": 1.94, "rev-vdW-DF2": 1.59, "RPBE": 1.85, "ωB97M-V on a cluster": 2.0, "r²SCAN+rVV10 on a finer k-mesh": 1.65}, "agreement": "The slab's 3 methods with dispersion agree on the sign, and span 0.35 eV, or 21% of r²SCAN+rVV10's value. RPBE, without dispersion, has the same sign as r²SCAN+rVV10.", "zero_point_term_to_add_eV": {"r²SCAN+rVV10": -0.1}}, {"quantity": "reverse barrier", "definition": "The energy of the saddle less that of the path's end.", "eV": {"r²SCAN+rVV10": 2.64, "HSE06-D3(BJ)": 2.54, "rev-vdW-DF2": 2.36, "RPBE": 3.01, "ωB97M-V on a cluster": 2.87, "r²SCAN+rVV10 on a finer k-mesh": 2.64}, "agreement": "The slab's 3 methods with dispersion span 0.28 eV, or 11% of r²SCAN+rVV10's value.", "zero_point_term_to_add_eV": {"r²SCAN+rVV10": -0.11}}, {"quantity": "adsorption energy", "definition": "The energy of the path's start less that of the reactants apart. It's negative where the gas binds, before it reacts. Only places near the reacting sites were searched.", "eV": {"r²SCAN+rVV10": -0.25, "HSE06-D3(BJ)": -0.21, "rev-vdW-DF2": -0.22, "RPBE": -0.02, "ωB97M-V on a cluster": -0.19, "r²SCAN+rVV10 on a finer k-mesh": -0.25}, "agreement": "The slab's 3 methods with dispersion agree on the sign, and span 0.04 eV, or 16% of r²SCAN+rVV10's value.", "zero_point_term_to_add_eV": {"r²SCAN+rVV10": 0.04}}, {"quantity": "reaction energy", "definition": "The energy of the products apart less that of the reactants apart. It's negative where the step releases energy. The surface after was relaxed from this path's end, and may not be in its lowest form.", "eV": {"r²SCAN+rVV10": -0.67, "HSE06-D3(BJ)": -0.05, "rev-vdW-DF2": -0.42, "RPBE": -1.32, "ωB97M-V on a cluster": -0.38, "r²SCAN+rVV10 on a finer k-mesh": -0.67}, "agreement": "The slab's 3 methods with dispersion agree on the sign, and span 0.62 eV, or 93% of r²SCAN+rVV10's value. RPBE, without dispersion, has the same sign as r²SCAN+rVV10.", "zero_point_term_to_add_eV": {"r²SCAN+rVV10": 0.01}}, {"quantity": "reaction energy before anything leaves", "definition": "The energy of the path's end less that of the reactants apart.", "eV": {"r²SCAN+rVV10": -0.99, "HSE06-D3(BJ)": -0.6, "rev-vdW-DF2": -0.78, "RPBE": -1.16, "ωB97M-V on a cluster": -0.87, "r²SCAN+rVV10 on a finer k-mesh": -0.99}, "agreement": "The slab's 3 methods with dispersion agree on the sign, and span 0.39 eV, or 39% of r²SCAN+rVV10's value. RPBE, without dispersion, has the same sign as r²SCAN+rVV10.", "zero_point_term_to_add_eV": {"r²SCAN+rVV10": 0.01}}, {"quantity": "desorption energy of what leaves", "definition": "The energy of the products apart less that of the path's end. It includes the surface's relaxation afterwards, and no barrier to it was searched for.", "eV": {"r²SCAN+rVV10": 0.32, "HSE06-D3(BJ)": 0.55, "rev-vdW-DF2": 0.35, "RPBE": -0.17, "ωB97M-V on a cluster": 0.49, "r²SCAN+rVV10 on a finer k-mesh": 0.32}, "agreement": "The slab's 3 methods with dispersion agree on the sign, and span 0.23 eV, or 72% of r²SCAN+rVV10's value. RPBE, without dispersion, has the opposite sign to r²SCAN+rVV10.", "zero_point_term_to_add_eV": {"r²SCAN+rVV10": -0.01}}], "rate_constants": {"about": "log₁₀ of rates in s⁻¹ over one saddle at one site, by harmonic transition-state theory. Each takes its method's energies, and r²SCAN+rVV10's quantum vibrations of the atoms that the zero-point terms cover, with those under 50 cm⁻¹ raised to that. The spread is that of the methods with dispersion. It isn't the whole error, since tunnelling, other paths, anharmonic motion and the other atoms' entropy are left out. None is given where a barrier is too low for the theory, or from a molecule that the method binds by under 3kT. They haven't been checked against measurements, and aren't rates of growth or etching.", "tables": [{"of": "From the gas over the saddle. It's for a free site and an ideal gas at 1 Torr, and holds while adsorbed molecules mostly desorb again. None is given where they would mostly fill the site.", "rates": [{"celsius": 25, "log10_per_second": {"r²SCAN+rVV10": -23.1, "HSE06-D3(BJ)": -28.1, "rev-vdW-DF2": -22.2, "RPBE": -26.6, "ωB97M-V on a cluster": -29.2}, "spread_in_decades": 7.0}, {"celsius": 250, "log10_per_second": {"r²SCAN+rVV10": -12.0, "HSE06-D3(BJ)": -14.8, "rev-vdW-DF2": -11.4, "RPBE": -14.0, "ωB97M-V on a cluster": -15.4}, "spread_in_decades": 4.0}, {"celsius": 600, "log10_per_second": {"r²SCAN+rVV10": -5.9, "HSE06-D3(BJ)": -7.6, "rev-vdW-DF2": -5.6, "RPBE": -7.1, "ωB97M-V on a cluster": -8.0}, "spread_in_decades": 2.4}]}, {"of": "From the path's start over the saddle. The molecule can desorb instead, so this doesn't rank gases by how readily they react.", "rates": [{"celsius": 25, "log10_per_second": {"r²SCAN+rVV10": -18.1, "HSE06-D3(BJ)": -22.5, "rev-vdW-DF2": -16.6, "RPBE": null, "ωB97M-V on a cluster": -23.1}, "spread_in_decades": 6.5}, {"celsius": 250, "log10_per_second": {"r²SCAN+rVV10": -5.4, "HSE06-D3(BJ)": -7.9, "rev-vdW-DF2": -4.6, "RPBE": null, "ωB97M-V on a cluster": -8.3}, "spread_in_decades": 3.7}]}, {"of": "Backwards from the path's end over the saddle. The molecule can desorb instead, so this doesn't rank gases by how readily they react.", "rates": [{"celsius": 25, "log10_per_second": {"r²SCAN+rVV10": -29.9, "HSE06-D3(BJ)": -28.2, "rev-vdW-DF2": -25.2, "RPBE": null, "ωB97M-V on a cluster": -33.8}, "spread_in_decades": 8.6}, {"celsius": 250, "log10_per_second": {"r²SCAN+rVV10": -11.4, "HSE06-D3(BJ)": -10.4, "rev-vdW-DF2": -8.7, "RPBE": null, "ωB97M-V on a cluster": -13.6}, "spread_in_decades": 4.9}, {"celsius": 600, "log10_per_second": {"r²SCAN+rVV10": -1.4, "HSE06-D3(BJ)": -0.9, "rev-vdW-DF2": 0.1, "RPBE": null, "ωB97M-V on a cluster": -2.8}, "spread_in_decades": 2.9}]}]}, "notes": ["A separate search over sites and conformers found no product of this equation alone that lies more than 0.05 eV below this path's."], "states": {"about": "All of these are r²SCAN+rVV10's, unless a key names another method. An atom's number is its place in the cell, and a bonded neighbour is any atom within about 1.3 times the sum of the covalent radii, which at a saddle can be a mere contact. Energies count from the surface before the step, with any arriving gas far away. An imaginary wavenumber is from DFT's curvature along a direction that the optimiser's model gave, so its size is roughly a lower limit. Stiff vibrations are the harmonic ones above 1300 cm⁻¹, of the atoms around the reacting bonds alone. A slab's gap and edges are those of the whole thin slab at its k-points, surface states and underside included, so they aren't the material's own. Those points omit Γ, so they can overstate even the slab's gap, and serve only to compare states. Where a molecule has no bound empty level, its LUMO is a state of its box. The dipole is the whole cell's, and is positive where its positive end is on top. Bader's charges are left out where their basins were doubtful, and on a slab with covalent bonds between like atoms, where their signs can mislead. Hirshfeld's are on another scale, and are usually several times smaller. ", "in_order": [{"state": "the surface before the step", "is": "a minimum", "lengths_Å": {"Si72–Ge46": 2.42}, "bonded_neighbours_Å": {"Ge46": "Si72 2.42, Ge40 2.46, Ge39 2.46, Ge37 2.46", "Si72": "Ge46 2.42, I75 2.46, I74 2.46, I73 2.46"}, "hirshfeld_charges_e": {"Ge46": -0.01, "Si72": 0.14}, "gap_eV": {"r²SCAN+rVV10": 1.49, "HSE06-D3(BJ)": 1.82}, "band_edges_from_the_vacuum_eV": {"r²SCAN+rVV10": {"highest_filled": -4.91, "lowest_empty": -3.42}, "HSE06-D3(BJ)": {"highest_filled": -5.1, "lowest_empty": -3.28}}, "dipole_e_Å": -0.15}, {"state": "the arriving gas", "is": "a molecule of HF", "lengths_Å": {"F76–H77": 0.92}, "stiff_vibrations_per_cm": [4055], "bonded_neighbours_Å": {"F76": "H77 0.92", "H77": "F76 0.92"}, "hirshfeld_charges_e": {"F76": -0.22, "H77": 0.22}, "homo_lumo_gap_eV": {"r²SCAN+rVV10": 9.72, "HSE06-D3(BJ)": 10.73}}, {"state": "the path's start", "is": "a minimum", "energy_eV": -0.25, "lengths_Å": {"Si72–F76": 4.32, "Ge46–H77": 4.7, "F76–H77": 0.93, "Si72–Ge46": 2.42}, "stiff_vibrations_per_cm": [3788], "bonded_neighbours_Å": {"Ge46": "Si72 2.42, Ge40 2.46, Ge39 2.46, Ge37 2.46", "Si72": "Ge46 2.42, I75 2.46, I74 2.46, I73 2.49", "F76": "H77 0.93", "H77": "F76 0.93"}, "hirshfeld_charges_e": {"Ge46": -0.01, "Si72": 0.14, "F76": -0.2, "H77": 0.13}, "gap_eV": {"r²SCAN+rVV10": 1.49, "HSE06-D3(BJ)": 1.82}, "dipole_e_Å": -0.14}, {"state": "the saddle", "is": "a saddle", "energy_eV": 1.64, "lengths_Å": {"Si72–F76": 1.87, "Ge46–H77": 1.78, "F76–H77": 1.25, "Si72–Ge46": 2.79}, "angles_deg": {"H77–F76–Si72": 71, "Ge46–Si72–F76": 78, "F76–H77–Ge46": 169, "Si72–Ge46–H77": 42}, "imaginary_wavenumber_per_cm": 949, "bonded_neighbours_Å": {"Ge46": "H77 1.78, Ge39 2.46, Ge37 2.46, Ge40 2.52, Si72 2.79", "Si72": "F76 1.87, H77 1.88, I73 2.47, I74 2.47, I75 2.54, Ge46 2.79", "F76": "H77 1.25, Si72 1.87", "H77": "F76 1.25, Ge46 1.78, Si72 1.88"}, "hirshfeld_charges_e": {"Ge46": 0.01, "Si72": 0.21, "F76": -0.13, "H77": 0.03}, "gap_eV": {"r²SCAN+rVV10": 1.27, "HSE06-D3(BJ)": 1.62}, "dipole_e_Å": -0.36}, {"state": "the path's end", "is": "a minimum", "energy_eV": -0.99, "lengths_Å": {"Si72–F76": 1.59, "Ge46–H77": 1.54, "F76–H77": 2.88, "Si72–Ge46": 4.62}, "stiff_vibrations_per_cm": [2079], "bonded_neighbours_Å": {"Ge46": "H77 1.54, Ge39 2.43, Ge40 2.43, Ge37 2.44", "Si72": "F76 1.59, I75 2.42, I74 2.42, I73 2.42", "F76": "Si72 1.59", "H77": "Ge46 1.54"}, "hirshfeld_charges_e": {"Ge46": 0.04, "Si72": 0.29, "F76": -0.17, "H77": -0.08}, "gap_eV": {"r²SCAN+rVV10": 1.48, "HSE06-D3(BJ)": 1.82}, "dipole_e_Å": 0.11}, {"state": "the surface after the step", "is": "a minimum", "lengths_Å": {"Ge46–H77": 1.54}, "stiff_vibrations_per_cm": [2036], "bonded_neighbours_Å": {"Ge46": "H77 1.54, Ge39 2.44, Ge40 2.44, Ge37 2.44", "H77": "Ge46 1.54"}, "hirshfeld_charges_e": {"Ge46": 0.05, "H77": -0.06}, "gap_eV": {"r²SCAN+rVV10": 1.49, "HSE06-D3(BJ)": 1.82}, "band_edges_from_the_vacuum_eV": {"r²SCAN+rVV10": {"highest_filled": -4.69, "lowest_empty": -3.2}, "HSE06-D3(BJ)": {"highest_filled": -4.87, "lowest_empty": -3.05}}, "dipole_e_Å": 0.0}, {"state": "the leaving gas", "is": "a molecule of SiI₃F", "lengths_Å": {"Si72–F76": 1.59}, "bonded_neighbours_Å": {"Si72": "F76 1.59, I73 2.42, I74 2.42, I75 2.42", "F76": "Si72 1.59"}, "hirshfeld_charges_e": {"Si72": 0.29, "F76": -0.19}, "homo_lumo_gap_eV": {"r²SCAN+rVV10": 4.14, "HSE06-D3(BJ)": 4.78}}]}, "structures": {"about": "Positions in Å of the reacting groups and the atoms that hold them, with the vacuum along +z. The minima and saddles are r²SCAN+rVV10's. The slab is periodic in its plane, so two bonded atoms may be printed a cell apart.", "the path's start": "Ge37 1.99 8.09 14.11; Ge39 4.00 4.61 14.11; Ge40 6.03 8.09 14.13; Ge46 4.01 6.93 14.91; Si72 3.99 6.96 17.33; I73 6.02 5.91 18.30; I74 3.94 9.22 18.28; I75 2.09 5.73 18.30; F76 7.76 9.01 17.80; H77 7.29 8.23 18.01", "the saddle": "Ge37 1.99 8.10 14.15; Ge39 4.01 4.59 14.15; Ge40 6.02 8.09 14.02; Ge46 3.99 6.92 14.95; Si72 4.20 7.05 17.73; I73 5.67 5.45 18.91; I74 3.53 9.10 18.91; I75 2.02 5.77 17.94; F76 5.74 7.95 17.18; H77 5.11 7.57 16.17", "the path's end": "Ge37 2.00 8.08 14.06; Ge39 4.00 4.62 14.05; Ge40 6.00 8.09 14.05; Ge46 4.00 6.93 14.82; Si72 4.21 7.87 19.34; I73 5.80 6.07 19.00; I74 4.46 8.86 21.53; I75 1.93 7.15 18.95; F76 4.53 9.00 18.27; H77 4.00 6.91 16.36"}, "notes_on_the_results": {"doubts": ["Another proposed path, which might be lower, came to nothing in DFT. It reacted in another way first."]}, "run_times": ["relaxations with the learned potential PET-MAD and D3(BJ) (75 atoms): 39 s on 8 vCPUs (AMD EPYC).", "search for the step's paths with the learned potential PET-MAD and D3(BJ) (77 atoms): 1,112 s on 16 vCPUs (AMD EPYC).", "starts for a second search with the learned potential PET-MAD and D3(BJ) (77 atoms): 161 s on 8 vCPUs (AMD EPYC).", "searches for saddles and their ends with a learned potential, and not DFT (77 atoms): 50 s on one shared H100.", "single points on a second search's paths with the learned potential PET-MAD and D3(BJ) (77 atoms): 62 s on 4 vCPUs (Intel Xeon).", "search for the lowest product with the learned potential PET-MAD and D3(BJ) (77 atoms): 116 s on 16 vCPUs (AMD EPYC).", "first guesses at the step's saddles with the learned potential PET-MAD and D3(BJ) (77 atoms): 203 s on 16 vCPUs (AMD EPYC).", "relaxations with a learned potential, and not DFT (72 atoms): 15 s on one shared H100.", "checks of the proposed structures with the learned potential PET-MAD and D3(BJ) (77 atoms): 24 s on 8 vCPUs (Intel Xeon).", "single points of a molecule or a capped cluster in HSE06-D3(BJ), ωB97M-V, r²SCAN+rVV10, in a triple-zeta basis, in PySCF, 4 runs (17 to 19 atoms): 234 to 719 s each on 16 vCPUs (AMD EPYC).", "single points of a molecule or a capped cluster in HSE06-D3(BJ), ωB97M-V, r²SCAN+rVV10, in a triple-zeta basis, in PySCF, 3 runs (2 to 14 atoms): 10 to 100 s each on 8 vCPUs (AMD EPYC, Intel Xeon)."]}